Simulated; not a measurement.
{"material": "AuCu on ZnO(0001)", "family": "contacts to zinc oxide and gallium oxide", "design": {"semiconductor": "ZnO", "face": "(0001)", "contact": "AuCu"}, "name": "AuCu on ZnO(0001)", "semiconductor": "ZnO", "semiconductor_face": "(0001)", "contact": "AuCu", "contact_structure": "relaxed from COD 9004223", "contact_space_group": "P4/mmm", "spin": "none, so any magnetic order is left out", "terminating_element": null, "segregated_element": null, "method": "Periodic cells of alternating semiconductor and contact, each with two interfaces and its own orientation of the contact, which takes the strain. The learned potential PET-MAD chose each cell's endings and arrangement. Our DFT code then relaxed all but the semiconductor's middle in r²SCAN (PAW, 480 eV). A barrier joins r²SCAN's Fermi level to the bulk's HSE06 band edges through the electrostatic potential in that middle, with spin–orbit coupling in the valence edge. It is the named face's, and the interface energy is the mean of that face's and the opposite one's. The interface energy is against the bulk semiconductor and the strained contact, whose strain energy is the learned potential's, at the chemical potentials given, which are in the middle of any range that is left free, and against the pure element for any added atoms. That with no reservoir has each cell at the potentials that favour it least, of those that the two crystals allow. A relaxation has settled once its forces are under 0.12 eV/Å and the next step promises under 0.03 eV, or once they are under 0.35 eV/Å and two steps have gained under 0.03 eV.", "check_against_measurements": {"summary": "This method failed its comparison with measurements on such contacts. Against published electron barriers of 28 contacts on ZnO and β-Ga₂O₃, it was 0.57 eV off (root mean square), and 0.28 eV too low on average. The difference between two contacts was 0.75 eV off, which is worse than the 0.25 eV of predicting none, as it makes barriers vary with the metal far more than measured ones do. Compounds and interface energies are unchecked. That comparison came before the search was made to favour stoichiometric faces, and a rerun of most of its cases was still worse than predicting none. The calculated gaps of ZnO and β-Ga₂O₃ are only 2.50 and 4.19 eV, against a measured 3.35 (as quoted in Allen's thesis, University of Canterbury, 2008) and 4.88 (as quoted by Mock et al., Physical Review B 96, 245205, 2017), so hole barriers are probably too low. So these values are this method's, and aren't known to be a real contact's.", "properties": {}}, "notes": ["on this polar face the barrier is rough, as the potential's slope in the semiconductor's middle is followed in a straight line to the face", "every interface is clean and at 0 K; the search lets the outer 3 to 4 Å of each crystal mix, which for a reactive metal can take up most or all of the contact, as that may be only 11 Å thick", "the search is short and can miss the lowest arrangement, and the barriers have no image lowering or band bending", "the k-mesh is shifted to leave out the zone's centre, so states at a band's very edge aren't sampled; a negative barrier means that the Fermi level lies in the band, and its size is rough", "VASP supplied the band edges' small steps from the k-mesh to the true extrema, and the spin–orbit shift", "in choosing the cells, any more or less O than a stoichiometric face has was priced at whichever end of the semiconductor's range of chemical potentials favours it least", "the search could add or remove outer atoms, so the element that meets the contact needn't be the one that usually ends this face"], "electron_barrier_eV": 0.39, "hole_barrier_eV": 2.11, "hse06_band_gap_eV": 2.5, "interface_energy_J_per_m2": 0.9, "interface_energy_with_no_reservoir_J_per_m2": 0.9, "values_are": "means over the cells", "cells_without_a_result": 0, "barrier_standard_error_eV": 0.16, "barrier_standard_error_is": "from the 0.27 eV by which such a contact's cells usually scatter", "chemical_potentials_against_the_elements_eV": {"Zn": -1.64, "O": -1.64, "Au": -0.06, "Cu": -0.06}, "cells": [{"contact_face": "(001)", "contact_strains_percent": [-1.8, -2.8], "area_angstrom2": 63.6, "formula": "Au32Cu31O63Zn63", "electron_barrier_eV": 0.38, "hole_barrier_eV": 2.12, "interface_energy_J_per_m2": 0.91, "rough_electron_barrier_at_the_opposite_face_eV": 0.39, "k_mesh": [6, 2, 1], "largest_force_eV_per_angstrom": 0.052, "relaxation_settled": true, "thickest_mixed_layer_angstrom": 0.0, "contact_atoms": 63, "contact_atoms_over_3.6_angstrom_from_the_semiconductors": 48, "structure_from_the_learned_potential": {"lattice_angstrom": [[0.0, 5.61, 0.0], [-11.336, -2.805, 0.0], [-2.658, -0.84, 38.369]], "species": ["Au", "Au", "Au", "Au", "Au", "Au", "Au", "Au", "Cu", "Cu", "Cu", "Cu", "Cu", "Cu", "Cu", "O", "O", "O", "O", "O", "O", "O", "Zn", "Zn", "Zn", "Zn", "Zn", "Zn", "Zn", "O", "O", "O", "O", "O", "O", "O", "Zn", "Zn", "Zn", "Zn", "Zn", "Zn", "Zn", "O", "O", "O", "O", "O", "O", "O", "Zn", "Zn", "Zn", "Zn", "Zn", "Zn", "Zn", "O", "O", "O", "O", "O", "O", "O", "Zn", "Zn", "Zn", "Zn", "Zn", "Zn", "Zn", "O", "O", "O", "O", "O", "O", "O", "Zn", "Zn", "Zn", "Zn", "Zn", "Zn", "Zn", "O", "O", "O", "O", "O", "O", "O", "Zn", "Zn", "Zn", "Zn", "Zn", "Zn", "Zn", "O", "O", "O", "O", "O", "O", "O", "Zn", "Zn", "Zn", "Zn", "Zn", "Zn", "Zn", "O", "O", "O", "O", "O", "O", "O", "Zn", "Zn", "Zn", "Zn", "Zn", "Zn", "Zn", "O", "O", "O", "O", "O", "O", "O", "Zn", "Zn", "Zn", "Zn", "Zn", "Zn", "Zn", "Au", "Au", "Au", "Au", "Au", "Au", "Au", "Au", "Cu", "Cu", "Cu", "Cu", "Cu", "Cu", "Cu", "Cu", "Au", "Au", "Au", "Au", "Au", "Au", "Au", "Au", "Cu", "Cu", "Cu", "Cu", "Cu", "Cu", "Cu", "Cu", "Au", "Au", "Au", "Au", "Au", "Au", "Au", "Au", "Cu", "Cu", "Cu", "Cu", "Cu", "Cu", "Cu", "Cu"], "cartesian_positions_angstrom": [[-9.491, 1.446, -14.39], [-6.692, 1.447, -14.384], [-9.49, -1.359, -14.369], [-6.693, -1.359, -14.362], [-3.854, 4.253, -14.323], [-3.855, 1.447, -14.325], [-0.994, 1.449, -14.312], [-0.992, 4.253, -14.312], [-8.099, 2.818, -12.607], [-5.257, 2.848, -12.561], [-10.912, 2.851, -12.56], [-5.45, 0.068, -12.531], [-10.726, 0.063, -12.534], [-2.339, 2.851, -12.531], [-2.539, 0.046, -12.53], [-6.403, 0.003, -10.814], [-9.786, 0.003, -10.811], [-1.658, 2.793, -10.713], [-8.094, 2.81, -10.715], [-3.2, -0.012, -10.707], [-11.322, 2.796, -10.686], [-4.869, 2.795, -10.683], [-8.095, -0.876, -10.268], [-6.495, 1.835, -10.11], [-9.695, 1.836, -10.11], [-0.032, 1.852, -10.079], [-1.585, 4.643, -10.069], [-4.826, -0.953, -10.075], [-3.269, 1.839, -10.066], [-8.095, -0.912, -8.247], [-9.706, 1.869, -8.142], [-6.485, 1.868, -8.143], [-11.336, -0.934, -8.121], [-4.856, -0.934, -8.117], [-1.611, 4.669, -8.107], [-3.244, 1.865, -8.105], [-8.096, 2.845, -7.55], [-9.695, -0.005, -7.526], [-6.498, -0.005, -7.525], [-11.32, 2.8, -7.499], [-4.873, 2.799, -7.497], [-3.235, -0.008, -7.485], [-1.621, 2.798, -7.484], [-9.709, 0.0, -5.548], [-6.484, 0.0, -5.547], [-8.097, 2.815, -5.564], [-3.24, -0.001, -5.516], [-4.864, 2.805, -5.525], [0.007, 0.001, -5.527], [-1.618, 2.804, -5.516], [0.009, 1.872, -4.906], [-8.097, -0.938, -4.905], [-9.705, 1.869, -4.912], [-4.867, -0.933, -4.906], [-6.489, 1.869, -4.912], [-1.615, 4.677, -4.901], [-3.243, 1.871, -4.901], [0.0, 1.87, -2.929], [-8.097, -0.935, -2.929], [-9.716, 1.87, -2.929], [-4.858, -0.935, -2.929], [-6.478, 1.87, -2.929], [-1.619, 4.675, -2.929], [-3.239, 1.87, -2.929], [-9.716, 0.0, -2.296], [-6.478, 0.0, -2.296], [-8.097, 2.805, -2.296], [-3.239, 0.0, -2.296], [-4.858, 2.805, -2.296], [0.0, 0.0, -2.296], [-1.619, 2.805, -2.296], [-9.716, 0.0, -0.316], [-6.478, 0.0, -0.316], [-8.097, 2.805, -0.316], [-3.239, 0.0, -0.316], [-4.858, 2.805, -0.316], [0.0, 0.0, -0.316], [-1.619, 2.805, -0.316], [0.0, 1.87, 0.316], [-8.097, -0.935, 0.316], [-9.716, 1.87, 0.316], [-4.858, -0.935, 0.316], [-6.478, 1.87, 0.316], [-1.619, 4.675, 0.316], [-3.239, 1.87, 0.316], [0.0, 1.87, 2.296], [-8.097, -0.935, 2.296], [-9.716, 1.87, 2.296], [-4.858, -0.935, 2.296], [-6.478, 1.87, 2.296], [-1.619, 4.675, 2.296], [-3.239, 1.87, 2.296], [-9.716, 0.0, 2.929], [-6.478, 0.0, 2.929], [-8.097, 2.805, 2.929], [-3.239, 0.0, 2.929], [-4.858, 2.805, 2.929], [0.0, 0.0, 2.929], [-1.619, 2.805, 2.929], [-9.717, 0.001, 4.913], [-6.479, 0.002, 4.912], [-8.097, 2.804, 4.915], [-3.24, 0.001, 4.913], [-4.86, 2.804, 4.915], [-0.0, 0.0, 4.914], [-1.621, 2.805, 4.914], [-0.001, 1.87, 5.523], [-8.098, -0.935, 5.52], [-9.718, 1.868, 5.527], [-4.86, -0.935, 5.52], [-6.479, 1.868, 5.53], [-1.621, 4.674, 5.523], [-3.24, 1.869, 5.527], [-8.096, -0.934, 7.51], [-4.862, -0.934, 7.51], [-11.333, -0.934, 7.515], [-1.625, 4.675, 7.515], [-3.237, 1.868, 7.521], [-9.72, 1.867, 7.521], [-6.479, 1.864, 7.526], [-4.858, 2.81, 8.109], [-8.101, 2.81, 8.109], [-0.008, 0.001, 8.112], [-1.616, 2.806, 8.113], [-3.247, -0.006, 8.118], [-9.713, -0.006, 8.12], [-6.48, -0.01, 8.126], [-8.103, 2.81, 10.104], [-4.858, 2.81, 10.104], [-0.012, 0.001, 10.109], [-1.614, 2.805, 10.11], [-3.253, -0.011, 10.116], [-9.709, -0.011, 10.118], [-6.482, -0.02, 10.125], [-6.481, 1.873, 10.717], [-9.73, 1.876, 10.742], [-3.233, 1.875, 10.745], [-1.639, 4.678, 10.794], [-11.325, -0.933, 10.799], [-4.87, -0.943, 10.853], [-8.094, -0.944, 10.856], [-6.496, 3.442, 13.038], [-9.343, -2.183, 13.062], [-3.646, 3.426, 13.06], [-0.847, 0.605, 13.085], [-0.805, 3.41, 13.085], [-9.314, 0.614, 13.105], [-3.676, 0.614, 13.104], [-6.496, 0.627, 13.116], [-5.083, 2.038, 14.867], [-7.909, 2.038, 14.869], [-10.739, 2.017, 14.88], [-2.252, 2.017, 14.878], [-10.752, -0.803, 14.888], [-5.078, -0.808, 14.885], [-2.238, 4.807, 14.886], [-7.913, -0.808, 14.888], [-0.832, 0.606, 16.716], [-3.666, 0.609, 16.708], [-6.494, 0.611, 16.706], [-9.325, 0.609, 16.713], [-0.826, 3.411, 16.716], [-3.662, 3.412, 16.714], [-6.494, 3.413, 16.715], [-9.329, -2.198, 16.719], [-2.255, 2.01, 18.546], [-5.081, 2.01, 18.548], [-7.903, 2.009, 18.546], [-10.749, 2.008, 18.543], [-2.256, 4.815, 18.544], [-5.081, -0.792, 18.547], [-7.904, -0.792, 18.545], [-10.749, -0.794, 18.544], [-0.835, 0.608, 20.362], [-3.669, 0.61, 20.38], [-6.492, 0.607, 20.384], [-9.327, 0.608, 20.364], [-0.835, 3.413, 20.367], [-3.668, 3.412, 20.381], [-6.491, 3.415, 20.381], [-9.326, -2.197, 20.359], [-2.257, 2.007, 22.206], [-5.082, 2.012, 22.228], [-7.903, 2.015, 22.193], [-10.748, 2.017, 22.176], [-2.267, 4.819, 22.196], [-5.074, -0.794, 22.229], [-7.913, -0.798, 22.204], [-10.748, -0.802, 22.185]]}, "structure_relaxed_in_r2scan": {"lattice_angstrom": [[0.0, 5.61, 0.0], [-11.336, -2.805, 0.0], [-2.657, -0.839, 38.357]], "species": ["Au", "Au", "Au", "Au", "Au", "Au", "Au", "Au", "Cu", "Cu", "Cu", "Cu", "Cu", "Cu", "Cu", "O", "O", "O", "O", "O", "O", "O", "Zn", "Zn", "Zn", "Zn", "Zn", "Zn", "Zn", "O", "O", "O", "O", "O", "O", "O", "Zn", "Zn", "Zn", "Zn", "Zn", "Zn", "Zn", "O", "O", "O", "O", "O", "O", "O", "Zn", "Zn", "Zn", "Zn", "Zn", "Zn", "Zn", "O", "O", "O", "O", "O", "O", "O", "Zn", "Zn", "Zn", "Zn", "Zn", "Zn", "Zn", "O", "O", "O", "O", "O", "O", "O", "Zn", "Zn", "Zn", "Zn", "Zn", "Zn", "Zn", "O", "O", "O", "O", "O", "O", "O", "Zn", "Zn", "Zn", "Zn", "Zn", "Zn", "Zn", "O", "O", "O", "O", "O", "O", "O", "Zn", "Zn", "Zn", "Zn", "Zn", "Zn", "Zn", "O", "O", "O", "O", "O", "O", "O", "Zn", "Zn", "Zn", "Zn", "Zn", "Zn", "Zn", "O", "O", "O", "O", "O", "O", "O", "Zn", "Zn", "Zn", "Zn", "Zn", "Zn", "Zn", "Au", "Au", "Au", "Au", "Au", "Au", "Au", "Au", "Cu", "Cu", "Cu", "Cu", "Cu", "Cu", "Cu", "Cu", "Au", "Au", "Au", "Au", "Au", "Au", "Au", "Au", "Cu", "Cu", "Cu", "Cu", "Cu", "Cu", "Cu", "Cu", "Au", "Au", "Au", "Au", "Au", "Au", "Au", "Au", "Cu", "Cu", "Cu", "Cu", "Cu", "Cu", "Cu", "Cu"], "cartesian_positions_angstrom": [[-9.491, 1.446, -14.392], [-6.696, 1.446, -14.39], [-9.489, -1.358, -14.371], [-6.697, -1.357, -14.36], [-3.857, 4.254, -14.301], [-3.859, 1.448, -14.306], [-0.993, 1.448, -14.291], [-0.992, 4.253, -14.295], [-8.096, 2.818, -12.621], [-5.278, 2.851, -12.568], [-10.894, 2.852, -12.567], [-5.462, 0.069, -12.54], [-10.72, 0.068, -12.542], [-2.338, 2.857, -12.528], [-2.531, 0.052, -12.526], [-6.394, 0.002, -10.801], [-9.796, 0.002, -10.8], [-1.669, 2.792, -10.694], [-8.096, 2.809, -10.718], [-3.189, -0.013, -10.692], [-11.316, 2.795, -10.682], [-4.876, 2.795, -10.678], [-8.095, -0.875, -10.286], [-6.498, 1.838, -10.115], [-9.694, 1.838, -10.114], [-0.039, 1.85, -10.085], [-1.579, 4.642, -10.072], [-4.819, -0.955, -10.082], [-3.277, 1.838, -10.069], [-8.096, -0.914, -8.249], [-9.706, 1.868, -8.138], [-6.486, 1.867, -8.138], [-11.338, -0.936, -8.117], [-4.854, -0.936, -8.114], [-1.61, 4.668, -8.1], [-3.246, 1.864, -8.098], [-8.096, 2.845, -7.553], [-9.694, -0.007, -7.532], [-6.498, -0.007, -7.531], [-11.319, 2.8, -7.499], [-4.874, 2.799, -7.498], [-3.234, -0.009, -7.487], [-1.622, 2.796, -7.487], [-9.708, -0.001, -5.548], [-6.485, -0.001, -5.547], [-8.097, 2.815, -5.562], [-3.24, -0.003, -5.514], [-4.865, 2.804, -5.522], [0.008, -0.001, -5.523], [-1.618, 2.802, -5.514], [0.01, 1.872, -4.908], [-8.097, -0.937, -4.906], [-9.704, 1.868, -4.914], [-4.867, -0.933, -4.908], [-6.489, 1.868, -4.914], [-1.614, 4.676, -4.904], [-3.243, 1.871, -4.904], [0.0, 1.87, -2.929], [-8.097, -0.935, -2.929], [-9.716, 1.87, -2.929], [-4.858, -0.935, -2.929], [-6.478, 1.87, -2.929], [-1.619, 4.675, -2.929], [-3.239, 1.87, -2.929], [-9.716, 0.0, -2.296], [-6.478, 0.0, -2.296], [-8.097, 2.805, -2.296], [-3.239, 0.0, -2.296], [-4.858, 2.805, -2.296], [0.0, 0.0, -2.296], [-1.619, 2.805, -2.296], [-9.716, 0.0, -0.316], [-6.478, 0.0, -0.316], [-8.097, 2.805, -0.316], [-3.239, 0.0, -0.316], [-4.858, 2.805, -0.316], [0.0, 0.0, -0.316], [-1.619, 2.805, -0.316], [0.0, 1.87, 0.316], [-8.097, -0.935, 0.316], [-9.716, 1.87, 0.316], [-4.858, -0.935, 0.316], [-6.478, 1.87, 0.316], [-1.619, 4.675, 0.316], [-3.239, 1.87, 0.316], [0.0, 1.87, 2.296], [-8.097, -0.935, 2.296], [-9.716, 1.87, 2.296], [-4.858, -0.935, 2.296], [-6.478, 1.87, 2.296], [-1.619, 4.675, 2.296], [-3.239, 1.87, 2.296], [-9.716, 0.0, 2.929], [-6.478, 0.0, 2.929], [-8.097, 2.805, 2.929], [-3.239, 0.0, 2.929], [-4.858, 2.805, 2.929], [0.0, 0.0, 2.929], [-1.619, 2.805, 2.929], [-9.717, -0.0, 4.902], [-6.478, 0.0, 4.901], [-8.098, 2.803, 4.905], [-3.24, -0.0, 4.902], [-4.859, 2.803, 4.905], [-0.001, -0.001, 4.904], [-1.62, 2.804, 4.904], [0.0, 1.87, 5.531], [-8.097, -0.934, 5.528], [-9.718, 1.868, 5.534], [-4.86, -0.935, 5.528], [-6.478, 1.867, 5.536], [-1.621, 4.674, 5.532], [-3.238, 1.868, 5.535], [-8.096, -0.933, 7.501], [-4.862, -0.933, 7.502], [-11.332, -0.936, 7.506], [-1.626, 4.674, 7.507], [-3.236, 1.864, 7.512], [-9.721, 1.863, 7.51], [-6.478, 1.861, 7.513], [-4.857, 2.808, 8.124], [-8.101, 2.809, 8.123], [-0.006, -0.001, 8.133], [-1.614, 2.804, 8.134], [-3.246, -0.007, 8.145], [-9.712, -0.007, 8.146], [-6.48, -0.01, 8.15], [-8.099, 2.804, 10.093], [-4.858, 2.804, 10.096], [-0.005, -0.007, 10.107], [-1.616, 2.798, 10.11], [-3.249, -0.018, 10.125], [-9.711, -0.018, 10.126], [-6.48, -0.022, 10.131], [-6.48, 1.874, 10.744], [-9.72, 1.873, 10.768], [-3.236, 1.873, 10.769], [-1.63, 4.671, 10.822], [-11.328, -0.941, 10.824], [-4.868, -0.952, 10.873], [-8.092, -0.952, 10.878], [-6.502, 3.449, 13.012], [-9.356, -2.179, 13.038], [-3.639, 3.43, 13.043], [-0.86, 0.609, 13.078], [-0.798, 3.414, 13.084], [-9.308, 0.615, 13.112], [-3.683, 0.617, 13.105], [-6.497, 0.626, 13.118], [-5.087, 2.054, 14.873], [-7.912, 2.052, 14.881], [-10.739, 2.024, 14.889], [-2.25, 2.026, 14.889], [-10.751, -0.804, 14.902], [-5.08, -0.818, 14.892], [-2.24, 4.804, 14.897], [-7.919, -0.816, 14.898], [-0.836, 0.607, 16.724], [-3.672, 0.612, 16.706], [-6.494, 0.614, 16.7], [-9.326, 0.614, 16.717], [-0.827, 3.414, 16.721], [-3.663, 3.412, 16.719], [-6.496, 3.417, 16.721], [-9.332, -2.195, 16.731], [-2.254, 2.009, 18.546], [-5.084, 2.009, 18.549], [-7.899, 2.007, 18.548], [-10.752, 2.009, 18.546], [-2.264, 4.819, 18.547], [-5.08, -0.788, 18.549], [-7.903, -0.786, 18.547], [-10.748, -0.791, 18.547], [-0.838, 0.608, 20.364], [-3.674, 0.613, 20.386], [-6.49, 0.608, 20.392], [-9.326, 0.61, 20.37], [-0.837, 3.414, 20.372], [-3.672, 3.41, 20.383], [-6.489, 3.419, 20.384], [-9.324, -2.197, 20.361], [-2.263, 2.008, 22.205], [-5.084, 2.014, 22.236], [-7.89, 2.018, 22.192], [-10.748, 2.02, 22.168], [-2.279, 4.82, 22.191], [-5.072, -0.794, 22.234], [-7.906, -0.8, 22.203], [-10.748, -0.802, 22.176]]}}, {"contact_face": "(001)", "contact_strains_percent": [1.9, -4.9], "area_angstrom2": 72.7, "formula": "Au36Cu35O72Zn72", "electron_barrier_eV": 0.42, "hole_barrier_eV": 2.08, "interface_energy_J_per_m2": 0.94, "rough_electron_barrier_at_the_opposite_face_eV": 0.46, "k_mesh": [4, 2, 1], "largest_force_eV_per_angstrom": 0.114, "relaxation_settled": true, "thickest_mixed_layer_angstrom": 0.0, "contact_atoms": 71, "contact_atoms_over_3.6_angstrom_from_the_semiconductors": 54, "structure_from_the_learned_potential": {"lattice_angstrom": [[-6.478, 0.0, 0.0], [3.239, -11.219, 0.0], [0.01, 1.655, 38.238]], "species": ["Au", "Au", "Au", "Au", "Au", "Au", "Au", "Au", "Au", "Cu", "Cu", "Cu", "Cu", "Cu", "Cu", "Cu", "Cu", "O", "O", "O", "O", "O", "O", "O", "O", "Zn", "Zn", "Zn", "Zn", "Zn", "Zn", "Zn", "Zn", "O", "O", "O", "O", "O", "O", "O", "O", "Zn", "Zn", "Zn", "Zn", "Zn", "Zn", "Zn", "Zn", "O", "O", "O", "O", "O", "O", "O", "O", "Zn", "Zn", "Zn", "Zn", "Zn", "Zn", "Zn", "Zn", "O", "O", "O", "O", "O", "O", "O", "O", "Zn", "Zn", "Zn", "Zn", "Zn", "Zn", "Zn", "Zn", "O", "O", "O", "O", "O", "O", "O", "O", "Zn", "Zn", "Zn", "Zn", "Zn", "Zn", "Zn", "Zn", "O", "O", "O", "O", "O", "O", "O", "O", "Zn", "Zn", "Zn", "Zn", "Zn", "Zn", "Zn", "Zn", "O", "O", "O", "O", "O", "O", "O", "O", "Zn", "Zn", "Zn", "Zn", "Zn", "Zn", "Zn", "Zn", "O", "O", "O", "O", "O", "O", "O", "O", "Zn", "Zn", "Zn", "Zn", "Zn", "Zn", "Zn", "Zn", "O", "O", "O", "O", "O", "O", "O", "O", "Zn", "Zn", "Zn", "Zn", "Zn", "Zn", "Zn", "Zn", "Au", "Au", "Au", "Au", "Au", "Au", "Au", "Au", "Au", "Cu", "Cu", "Cu", "Cu", "Cu", "Cu", "Cu", "Cu", "Cu", "Au", "Au", "Au", "Au", "Au", "Au", "Au", "Au", "Au", "Cu", "Cu", "Cu", "Cu", "Cu", "Cu", "Cu", "Cu", "Cu", "Au", "Au", "Au", "Au", "Au", "Au", "Au", "Au", "Au", "Cu", "Cu", "Cu", "Cu", "Cu", "Cu", "Cu", "Cu", "Cu"], "cartesian_positions_angstrom": [[-4.428, -0.842, -14.381], [-0.502, -2.041, -14.363], [-2.624, -9.556, -14.347], [0.933, -4.539, -14.333], [-4.085, -7.049, -14.328], [-3.03, -3.283, -14.331], [1.338, -10.812, -14.328], [-0.116, -8.308, -14.297], [-1.58, -5.782, -14.295], [-6.314, -0.183, -12.593], [-5.068, -2.684, -12.578], [-3.526, -5.211, -12.557], [1.825, -8.88, -12.556], [-0.544, -10.332, -12.539], [-2.033, -7.773, -12.539], [-1.168, -3.774, -12.524], [0.33, -6.326, -12.533], [-1.558, -2.872, -10.821], [-0.051, -11.146, -10.82], [0.04, -5.644, -10.731], [-1.65, -8.374, -10.727], [-0.022, -0.015, -10.713], [-4.823, -2.784, -10.694], [1.636, -8.43, -10.697], [-3.235, -5.582, -10.693], [-1.69, -0.968, -10.276], [-4.841, -0.908, -10.112], [-3.188, -3.695, -10.105], [0.061, -3.765, -10.086], [-3.22, -9.374, -10.086], [-0.016, -9.3, -10.084], [-1.606, -6.498, -10.078], [1.668, -6.568, -10.069], [-1.645, -0.943, -8.252], [-4.861, -0.93, -8.146], [-3.226, -3.729, -8.138], [0.013, -3.744, -8.13], [-0.006, -9.34, -8.128], [-3.238, -9.358, -8.124], [-1.614, -6.538, -8.117], [1.632, -6.547, -8.111], [-0.036, -0.028, -7.548], [-1.607, -2.781, -7.528], [-3.23, -0.007, -7.53], [-4.846, -2.796, -7.508], [-3.232, -5.592, -7.496], [1.622, -8.422, -7.494], [0.009, -5.612, -7.488], [-1.629, -8.413, -7.492], [-1.622, -8.416, -5.521], [-3.236, -5.603, -5.523], [-4.855, -2.8, -5.532], [1.619, -8.417, -5.522], [0.003, -5.607, -5.519], [-1.614, -2.797, -5.549], [0.002, -11.221, -5.55], [-0.009, -0.007, -5.56], [-3.241, -9.363, -4.908], [1.624, -6.546, -4.902], [0.001, -3.733, -4.906], [-0.002, -9.356, -4.905], [-1.619, -6.545, -4.901], [-3.232, -3.731, -4.906], [-4.863, -0.928, -4.912], [-1.623, -0.934, -4.904], [-3.239, -9.35, -2.929], [1.619, -6.545, -2.929], [0.0, -3.74, -2.929], [0.0, -9.35, -2.929], [-1.619, -6.545, -2.929], [-3.239, -3.74, -2.929], [-4.858, -0.935, -2.929], [-1.619, -0.935, -2.929], [-1.619, -8.415, -2.296], [-3.239, -5.61, -2.296], [-4.858, -2.805, -2.296], [1.619, -8.415, -2.296], [0.0, -5.61, -2.296], [-1.619, -2.805, -2.296], [0.0, -11.219, -2.296], [0.0, 0.0, -2.296], [-1.619, -8.415, -0.316], [-3.239, -5.61, -0.316], [-4.858, -2.805, -0.316], [1.619, -8.415, -0.316], [0.0, -5.61, -0.316], [-1.619, -2.805, -0.316], [0.0, -11.219, -0.316], [0.0, 0.0, -0.316], [-3.239, -9.35, 0.316], [1.619, -6.545, 0.316], [0.0, -3.74, 0.316], [0.0, -9.35, 0.316], [-1.619, -6.545, 0.316], [-3.239, -3.74, 0.316], [-4.858, -0.935, 0.316], [-1.619, -0.935, 0.316], [-3.239, -9.35, 2.296], [1.619, -6.545, 2.296], [0.0, -3.74, 2.296], [0.0, -9.35, 2.296], [-1.619, -6.545, 2.296], [-3.239, -3.74, 2.296], [-4.858, -0.935, 2.296], [-1.619, -0.935, 2.296], [-1.619, -8.415, 2.929], [-3.239, -5.61, 2.929], [-4.858, -2.805, 2.929], [1.619, -8.415, 2.929], [0.0, -5.61, 2.929], [-1.619, -2.805, 2.929], [0.0, -11.219, 2.929], [0.0, 0.0, 2.929], [-1.621, -8.414, 4.912], [-3.242, -5.61, 4.911], [-4.861, -2.806, 4.911], [1.617, -8.414, 4.914], [-0.002, -5.609, 4.915], [-1.62, -2.804, 4.915], [-0.0, -11.219, 4.914], [-0.002, -0.001, 4.912], [-3.241, -9.352, 5.523], [1.618, -6.545, 5.526], [-0.001, -3.74, 5.53], [-0.003, -9.35, 5.527], [-1.623, -6.545, 5.524], [-3.242, -3.741, 5.523], [-4.861, -0.937, 5.522], [-1.62, -0.935, 5.531], [-4.862, -0.94, 7.512], [-3.245, -3.741, 7.514], [-3.24, -9.356, 7.515], [-1.628, -6.544, 7.516], [1.619, -6.547, 7.519], [-0.006, -9.347, 7.52], [0.002, -3.739, 7.524], [-1.619, -0.933, 7.525], [-0.005, -5.615, 8.107], [-1.628, -2.81, 8.109], [1.621, -8.419, 8.113], [-0.01, -11.222, 8.111], [-1.63, -8.413, 8.117], [-3.232, -11.221, 8.125], [-3.244, -5.605, 8.125], [-4.856, -2.802, 8.131], [-1.632, -2.81, 10.105], [-0.009, -5.617, 10.105], [-3.254, -0.003, 10.106], [1.624, -8.421, 10.112], [-1.635, -8.412, 10.113], [-3.248, -5.602, 10.122], [-6.461, -0.004, 10.125], [-4.851, -2.801, 10.13], [-1.632, -0.936, 10.721], [-0.012, -3.751, 10.738], [-0.019, -9.346, 10.743], [1.608, -6.562, 10.774], [-1.639, -6.536, 10.794], [-3.241, -9.367, 10.831], [-3.244, -3.733, 10.851], [-4.852, -0.943, 10.87], [-3.018, -1.664, 13.038], [-1.22, -10.376, 13.052], [-1.564, -4.167, 13.058], [-0.109, -6.666, 13.075], [-2.654, -7.868, 13.074], [1.33, -9.158, 13.089], [-4.094, -5.374, 13.095], [-0.484, -0.419, 13.108], [-5.532, -2.893, 13.11], [0.762, -11.016, 14.844], [-1.044, -2.283, 14.848], [-0.662, -8.522, 14.849], [0.403, -4.77, 14.853], [-2.089, -6.019, 14.859], [1.857, -7.258, 14.859], [-3.171, -9.745, 14.865], [-4.964, -1.017, 14.868], [-3.526, -3.513, 14.864], [1.322, -9.134, 16.669], [-2.637, -7.88, 16.675], [-0.116, -6.641, 16.669], [-0.48, -0.406, 16.671], [-1.197, -10.375, 16.679], [-5.519, -2.898, 16.67], [-2.996, -1.651, 16.678], [-4.078, -5.389, 16.669], [-1.557, -4.146, 16.673], [-3.177, -9.75, 18.483], [-0.658, -8.501, 18.485], [1.862, -7.255, 18.483], [-4.979, -1.033, 18.484], [0.782, -11.0, 18.484], [-3.54, -3.529, 18.485], [-1.018, -2.281, 18.483], [-2.098, -6.013, 18.487], [0.42, -4.771, 18.484], [1.323, -9.127, 20.281], [-2.634, -7.878, 20.298], [-0.116, -6.634, 20.301], [-0.478, -0.41, 20.284], [-1.197, -10.376, 20.285], [-5.52, -2.908, 20.296], [-2.998, -1.657, 20.279], [-4.077, -5.392, 20.303], [-1.56, -4.147, 20.3], [-3.182, -9.752, 22.082], [-0.64, -8.504, 22.103], [1.864, -7.265, 22.112], [-4.976, -1.042, 22.08], [0.786, -11.003, 22.092], [-3.544, -3.519, 22.111], [-1.035, -2.278, 22.106], [-2.091, -6.003, 22.122], [0.413, -4.775, 22.125]]}, "structure_relaxed_in_r2scan": {"lattice_angstrom": [[-6.478, 0.0, 0.0], [3.239, -11.219, 0.0], [0.008, 1.651, 38.239]], "species": ["Au", "Au", "Au", "Au", "Au", "Au", "Au", "Au", "Au", "Cu", "Cu", "Cu", "Cu", "Cu", "Cu", "Cu", "Cu", "O", "O", "O", "O", "O", "O", "O", "O", "Zn", "Zn", "Zn", "Zn", "Zn", "Zn", "Zn", "Zn", "O", "O", "O", "O", "O", "O", "O", "O", "Zn", "Zn", "Zn", "Zn", "Zn", "Zn", "Zn", "Zn", "O", "O", "O", "O", "O", "O", "O", "O", "Zn", "Zn", "Zn", "Zn", "Zn", "Zn", "Zn", "Zn", "O", "O", "O", "O", "O", "O", "O", "O", "Zn", "Zn", "Zn", "Zn", "Zn", "Zn", "Zn", "Zn", "O", "O", "O", "O", "O", "O", "O", "O", "Zn", "Zn", "Zn", "Zn", "Zn", "Zn", "Zn", "Zn", "O", "O", "O", "O", "O", "O", "O", "O", "Zn", "Zn", "Zn", "Zn", "Zn", "Zn", "Zn", "Zn", "O", "O", "O", "O", "O", "O", "O", "O", "Zn", "Zn", "Zn", "Zn", "Zn", "Zn", "Zn", "Zn", "O", "O", "O", "O", "O", "O", "O", "O", "Zn", "Zn", "Zn", "Zn", "Zn", "Zn", "Zn", "Zn", "O", "O", "O", "O", "O", "O", "O", "O", "Zn", "Zn", "Zn", "Zn", "Zn", "Zn", "Zn", "Zn", "Au", "Au", "Au", "Au", "Au", "Au", "Au", "Au", "Au", "Cu", "Cu", "Cu", "Cu", "Cu", "Cu", "Cu", "Cu", "Cu", "Au", "Au", "Au", "Au", "Au", "Au", "Au", "Au", "Au", "Cu", "Cu", "Cu", "Cu", "Cu", "Cu", "Cu", "Cu", "Cu", "Au", "Au", "Au", "Au", "Au", "Au", "Au", "Au", "Au", "Cu", "Cu", "Cu", "Cu", "Cu", "Cu", "Cu", "Cu", "Cu"], "cartesian_positions_angstrom": [[-4.429, -0.839, -14.392], [-0.5, -2.038, -14.373], [-2.626, -9.556, -14.348], [0.934, -4.53, -14.329], [-4.086, -7.044, -14.31], [-3.035, -3.272, -14.327], [1.342, -10.82, -14.321], [-0.115, -8.311, -14.284], [-1.584, -5.774, -14.281], [-6.316, -0.191, -12.603], [-5.068, -2.67, -12.585], [-3.534, -5.192, -12.556], [1.822, -8.896, -12.559], [-0.538, -10.351, -12.544], [-2.036, -7.779, -12.539], [-1.179, -3.753, -12.534], [0.326, -6.322, -12.536], [-1.552, -2.879, -10.791], [-0.056, -11.141, -10.789], [0.047, -5.657, -10.706], [-1.657, -8.367, -10.704], [-0.026, -0.021, -10.703], [-4.823, -2.784, -10.683], [1.639, -8.44, -10.681], [-3.238, -5.577, -10.678], [-1.694, -0.968, -10.288], [-4.848, -0.909, -10.118], [-3.19, -3.693, -10.108], [0.068, -3.77, -10.096], [-3.219, -9.38, -10.091], [-0.019, -9.292, -10.09], [-1.608, -6.492, -10.084], [1.675, -6.575, -10.077], [-1.646, -0.945, -8.241], [-4.863, -0.931, -8.136], [-3.227, -3.73, -8.126], [0.015, -3.748, -8.123], [-0.008, -9.34, -8.118], [-3.238, -9.361, -8.114], [-1.615, -6.538, -8.107], [1.634, -6.551, -8.102], [-0.037, -0.03, -7.55], [-1.603, -2.784, -7.535], [-3.231, -0.007, -7.537], [-4.846, -2.796, -7.511], [-3.232, -5.593, -7.498], [1.622, -8.425, -7.497], [0.012, -5.614, -7.494], [-1.629, -8.413, -7.496], [-1.622, -8.416, -5.518], [-3.236, -5.603, -5.52], [-4.854, -2.8, -5.53], [1.62, -8.417, -5.519], [0.004, -5.608, -5.517], [-1.614, -2.798, -5.548], [0.002, -11.221, -5.548], [-0.009, -0.008, -5.556], [-3.24, -9.362, -4.912], [1.624, -6.545, -4.906], [0.002, -3.733, -4.911], [-0.001, -9.355, -4.91], [-1.618, -6.544, -4.906], [-3.231, -3.73, -4.911], [-4.862, -0.927, -4.918], [-1.623, -0.934, -4.909], [-3.239, -9.35, -2.929], [1.619, -6.545, -2.929], [0.0, -3.74, -2.929], [0.0, -9.35, -2.929], [-1.619, -6.545, -2.929], [-3.239, -3.74, -2.929], [-4.858, -0.935, -2.929], [-1.619, -0.935, -2.929], [-1.619, -8.415, -2.296], [-3.239, -5.61, -2.296], [-4.858, -2.805, -2.296], [1.619, -8.415, -2.296], [0.0, -5.61, -2.296], [-1.619, -2.805, -2.296], [0.0, -11.219, -2.296], [0.0, 0.0, -2.296], [-1.619, -8.415, -0.316], [-3.239, -5.61, -0.316], [-4.858, -2.805, -0.316], [1.619, -8.415, -0.316], [0.0, -5.61, -0.316], [-1.619, -2.805, -0.316], [0.0, -11.219, -0.316], [0.0, 0.0, -0.316], [-3.239, -9.35, 0.316], [1.619, -6.545, 0.316], [0.0, -3.74, 0.316], [0.0, -9.35, 0.316], [-1.619, -6.545, 0.316], [-3.239, -3.74, 0.316], [-4.858, -0.935, 0.316], [-1.619, -0.935, 0.316], [-3.239, -9.35, 2.296], [1.619, -6.545, 2.296], [0.0, -3.74, 2.296], [0.0, -9.35, 2.296], [-1.619, -6.545, 2.296], [-3.239, -3.74, 2.296], [-4.858, -0.935, 2.296], [-1.619, -0.935, 2.296], [-1.619, -8.415, 2.929], [-3.239, -5.61, 2.929], [-4.858, -2.805, 2.929], [1.619, -8.415, 2.929], [0.0, -5.61, 2.929], [-1.619, -2.805, 2.929], [0.0, -11.219, 2.929], [0.0, 0.0, 2.929], [-1.621, -8.414, 4.901], [-3.241, -5.609, 4.9], [-4.86, -2.805, 4.899], [1.618, -8.414, 4.902], [-0.001, -5.608, 4.903], [-1.62, -2.804, 4.903], [-0.0, -11.218, 4.903], [-0.001, 0.0, 4.9], [-3.24, -9.35, 5.532], [1.619, -6.544, 5.535], [0.001, -3.738, 5.537], [-0.001, -9.347, 5.534], [-1.623, -6.543, 5.532], [-3.242, -3.739, 5.53], [-4.86, -0.936, 5.53], [-1.619, -0.933, 5.536], [-4.862, -0.94, 7.5], [-3.246, -3.741, 7.5], [-3.24, -9.355, 7.504], [-1.627, -6.543, 7.502], [1.621, -6.547, 7.507], [-0.002, -9.345, 7.506], [0.005, -3.738, 7.51], [-1.615, -0.931, 7.509], [-0.004, -5.614, 8.129], [-1.626, -2.809, 8.125], [1.623, -8.418, 8.139], [-0.007, -11.221, 8.126], [-1.627, -8.412, 8.138], [-3.231, -11.221, 8.15], [-3.242, -5.605, 8.15], [-4.854, -2.802, 8.157], [-1.627, -2.801, 10.092], [-0.007, -5.605, 10.1], [-3.241, 0.003, 10.093], [1.63, -8.41, 10.115], [-1.622, -8.41, 10.108], [-3.237, -5.602, 10.123], [-6.456, 0.003, 10.128], [-4.844, -2.799, 10.133], [-1.629, -0.933, 10.754], [-0.013, -3.74, 10.765], [-0.009, -9.345, 10.772], [1.61, -6.547, 10.803], [-1.628, -6.536, 10.821], [-3.231, -9.357, 10.849], [-3.232, -3.73, 10.872], [-4.839, -0.934, 10.881], [-3.032, -1.667, 13.014], [-1.236, -10.368, 13.028], [-1.569, -4.178, 13.04], [-0.11, -6.679, 13.071], [-2.667, -7.858, 13.069], [1.327, -9.168, 13.099], [-4.101, -5.367, 13.102], [-0.489, -0.423, 13.119], [-5.538, -2.893, 13.122], [0.75, -11.029, 14.861], [-1.059, -2.296, 14.865], [-0.667, -8.53, 14.866], [0.389, -4.782, 14.87], [-2.088, -6.016, 14.877], [1.844, -7.262, 14.877], [-3.172, -9.746, 14.883], [-4.964, -1.01, 14.884], [-3.519, -3.508, 14.881], [1.316, -9.14, 16.672], [-2.647, -7.879, 16.676], [-0.122, -6.648, 16.676], [-0.482, -0.412, 16.672], [-1.205, -10.374, 16.685], [-5.519, -2.904, 16.666], [-3.0, -1.653, 16.686], [-4.083, -5.391, 16.666], [-1.56, -4.151, 16.682], [-3.175, -9.754, 18.49], [-0.667, -8.496, 18.492], [1.862, -7.256, 18.487], [-4.983, -1.04, 18.49], [0.778, -11.0, 18.488], [-3.545, -3.536, 18.489], [-1.015, -2.288, 18.486], [-2.102, -6.014, 18.496], [0.419, -4.776, 18.491], [1.319, -9.123, 20.283], [-2.636, -7.876, 20.317], [-0.117, -6.634, 20.316], [-0.482, -0.414, 20.29], [-1.198, -10.375, 20.295], [-5.524, -2.916, 20.312], [-2.999, -1.664, 20.284], [-4.079, -5.396, 20.316], [-1.563, -4.15, 20.315], [-3.191, -9.751, 22.072], [-0.634, -8.502, 22.105], [1.861, -7.262, 22.116], [-4.972, -1.047, 22.069], [0.787, -11.006, 22.088], [-3.547, -3.525, 22.112], [-1.038, -2.285, 22.109], [-2.087, -5.999, 22.131], [0.408, -4.78, 22.137]]}}, {"contact_face": "(001)", "contact_strains_percent": [-2.8, -6.5], "area_angstrom2": 45.4, "formula": "Au24Cu23O45Zn45", "electron_barrier_eV": 0.38, "hole_barrier_eV": 2.12, "interface_energy_J_per_m2": 0.84, "rough_electron_barrier_at_the_opposite_face_eV": 0.39, "k_mesh": [6, 4, 1], "largest_force_eV_per_angstrom": 0.073, "relaxation_settled": true, "thickest_mixed_layer_angstrom": 0.0, "contact_atoms": 47, "contact_atoms_over_3.6_angstrom_from_the_semiconductors": 36, "structure_from_the_learned_potential": {"lattice_angstrom": [[0.0, 5.61, 0.0], [-8.097, -2.805, 0.0], [3.198, -0.833, 38.87]], "species": ["Au", "Au", "Au", "Au", "Au", "Au", "Cu", "Cu", "Cu", "Cu", "Cu", "O", "O", "O", "O", "O", "Zn", "Zn", "Zn", "Zn", "Zn", "O", "O", "O", "O", "O", "Zn", "Zn", "Zn", "Zn", "Zn", "O", "O", "O", "O", "O", "Zn", "Zn", "Zn", "Zn", "Zn", "O", "O", "O", "O", "O", "Zn", "Zn", "Zn", "Zn", "Zn", "O", "O", "O", "O", "O", "Zn", "Zn", "Zn", "Zn", "Zn", "O", "O", "O", "O", "O", "Zn", "Zn", "Zn", "Zn", "Zn", "O", "O", "O", "O", "O", "Zn", "Zn", "Zn", "Zn", "Zn", "O", "O", "O", "O", "O", "Zn", "Zn", "Zn", "Zn", "Zn", "O", "O", "O", "O", "O", "Zn", "Zn", "Zn", "Zn", "Zn", "Au", "Au", "Au", "Au", "Au", "Au", "Cu", "Cu", "Cu", "Cu", "Cu", "Cu", "Au", "Au", "Au", "Au", "Au", "Au", "Cu", "Cu", "Cu", "Cu", "Cu", "Cu", "Au", "Au", "Au", "Au", "Au", "Au", "Cu", "Cu", "Cu", "Cu", "Cu", "Cu"], "cartesian_positions_angstrom": [[-6.752, 1.437, -14.442], [-1.341, 4.241, -14.439], [-1.339, 1.429, -14.422], [-6.752, -1.375, -14.421], [-4.046, 1.435, -14.39], [-4.046, -1.37, -14.385], [0.004, 5.612, -12.6], [-5.584, 0.055, -12.544], [-2.512, 2.852, -12.545], [-5.348, 2.832, -12.55], [-2.751, 0.037, -12.549], [-1.672, 2.802, -10.791], [-6.423, -0.002, -10.79], [0.001, 5.608, -10.709], [-4.873, 2.796, -10.688], [-3.221, -0.009, -10.687], [0.001, 1.914, -10.234], [-1.6, 4.638, -10.096], [-6.494, 1.833, -10.095], [-4.84, -0.954, -10.069], [-3.256, 1.851, -10.068], [0.001, 1.887, -8.225], [-6.482, 1.867, -8.132], [-1.613, 4.672, -8.133], [-3.238, 1.868, -8.112], [-4.857, -0.937, -8.112], [0.0, 0.032, -7.537], [-6.496, -0.007, -7.514], [-1.601, 2.798, -7.514], [-3.231, -0.008, -7.494], [-4.865, 2.797, -7.493], [-6.483, -0.0, -5.538], [-3.236, -0.0, -5.521], [-4.861, 2.804, -5.521], [0.0, 0.007, -5.552], [-1.614, 2.804, -5.538], [-0.0, 1.867, -4.901], [-4.862, -0.933, -4.905], [-6.486, 1.869, -4.908], [-1.612, 4.674, -4.908], [-3.236, 1.872, -4.905], [0.0, 1.87, -2.929], [-4.858, -0.935, -2.929], [-6.478, 1.87, -2.929], [-1.619, 4.675, -2.929], [-3.239, 1.87, -2.929], [-6.478, 0.0, -2.296], [-3.239, 0.0, -2.296], [-4.858, 2.805, -2.296], [0.0, 0.0, -2.296], [-1.619, 2.805, -2.296], [-6.478, 0.0, -0.316], [-3.239, 0.0, -0.316], [-4.858, 2.805, -0.316], [0.0, 0.0, -0.316], [-1.619, 2.805, -0.316], [0.0, 1.87, 0.316], [-4.858, -0.935, 0.316], [-6.478, 1.87, 0.316], [-1.619, 4.675, 0.316], [-3.239, 1.87, 0.316], [0.0, 1.87, 2.296], [-4.858, -0.935, 2.296], [-6.478, 1.87, 2.296], [-1.619, 4.675, 2.296], [-3.239, 1.87, 2.296], [-6.478, 0.0, 2.929], [-3.239, 0.0, 2.929], [-4.858, 2.805, 2.929], [0.0, 0.0, 2.929], [-1.619, 2.805, 2.929], [-6.478, 0.0, 4.912], [-3.239, 0.0, 4.912], [-4.859, 2.802, 4.914], [0.0, -0.002, 4.914], [-1.621, 2.804, 4.914], [-0.0, 1.868, 5.524], [-4.859, -0.937, 5.521], [-6.478, 1.867, 5.53], [-1.621, 4.673, 5.525], [-3.24, 1.867, 5.53], [-4.859, -0.938, 7.511], [-8.094, -0.937, 7.516], [-1.624, 4.672, 7.516], [-3.238, 1.864, 7.523], [-6.479, 1.864, 7.523], [-0.007, -0.002, 8.113], [-1.616, 2.802, 8.115], [-4.859, 2.806, 8.114], [-3.246, -0.008, 8.123], [-6.474, -0.009, 8.124], [-0.013, -0.004, 10.109], [-1.611, 2.799, 10.111], [-4.86, 2.806, 10.109], [-3.254, -0.014, 10.122], [-6.47, -0.015, 10.123], [-6.488, 1.873, 10.741], [-3.235, 1.872, 10.746], [-1.637, 4.672, 10.796], [-8.086, -0.94, 10.805], [-4.863, -0.947, 10.86], [-6.243, 3.421, 13.075], [-3.534, 3.419, 13.078], [-0.831, 3.402, 13.103], [-0.85, 0.598, 13.103], [-6.234, 0.608, 13.136], [-3.544, 0.607, 13.136], [-7.584, 2.013, 14.977], [-4.892, 2.024, 14.973], [-2.196, 2.012, 14.978], [-2.184, 4.799, 14.985], [-7.596, -0.811, 14.985], [-4.891, -0.816, 14.989], [-6.241, 3.405, 16.887], [-0.845, 0.601, 16.883], [-3.543, 0.602, 16.882], [-6.239, 0.602, 16.882], [-0.84, 3.406, 16.884], [-3.541, 3.405, 16.887], [-7.592, -0.801, 18.779], [-2.194, 2.002, 18.78], [-4.894, 2.002, 18.781], [-7.594, 2.003, 18.78], [-2.195, 4.809, 18.779], [-4.894, -0.8, 18.781], [-6.245, 3.406, 20.67], [-0.846, 0.601, 20.668], [-3.544, 0.6, 20.674], [-6.244, 0.6, 20.673], [-0.845, 3.406, 20.668], [-3.544, 3.406, 20.67], [-7.601, -0.803, 22.572], [-2.18, 2.007, 22.556], [-4.897, 2.009, 22.554], [-7.612, 2.006, 22.557], [-2.191, 4.805, 22.572], [-4.897, -0.807, 22.571]]}, "structure_relaxed_in_r2scan": {"lattice_angstrom": [[0.0, 5.61, 0.0], [-8.097, -2.805, 0.0], [3.201, -0.833, 38.874]], "species": ["Au", "Au", "Au", "Au", "Au", "Au", "Cu", "Cu", "Cu", "Cu", "Cu", "O", "O", "O", "O", "O", "Zn", "Zn", "Zn", "Zn", "Zn", "O", "O", "O", "O", "O", "Zn", "Zn", "Zn", "Zn", "Zn", "O", "O", "O", "O", "O", "Zn", "Zn", "Zn", "Zn", "Zn", "O", "O", "O", "O", "O", "Zn", "Zn", "Zn", "Zn", "Zn", "O", "O", "O", "O", "O", "Zn", "Zn", "Zn", "Zn", "Zn", "O", "O", "O", "O", "O", "Zn", "Zn", "Zn", "Zn", "Zn", "O", "O", "O", "O", "O", "Zn", "Zn", "Zn", "Zn", "Zn", "O", "O", "O", "O", "O", "Zn", "Zn", "Zn", "Zn", "Zn", "O", "O", "O", "O", "O", "Zn", "Zn", "Zn", "Zn", "Zn", "Au", "Au", "Au", "Au", "Au", "Au", "Cu", "Cu", "Cu", "Cu", "Cu", "Cu", "Au", "Au", "Au", "Au", "Au", "Au", "Cu", "Cu", "Cu", "Cu", "Cu", "Cu", "Au", "Au", "Au", "Au", "Au", "Au", "Cu", "Cu", "Cu", "Cu", "Cu", "Cu"], "cartesian_positions_angstrom": [[-6.752, 1.436, -14.441], [-1.342, 4.241, -14.437], [-1.34, 1.432, -14.414], [-6.753, -1.373, -14.412], [-4.047, 1.437, -14.366], [-4.048, -1.368, -14.364], [0.003, 5.607, -12.611], [-5.582, 0.053, -12.545], [-2.515, 2.864, -12.544], [-5.358, 2.843, -12.552], [-2.738, 0.035, -12.552], [-1.682, 2.802, -10.774], [-6.414, -0.002, -10.774], [0.0, 5.607, -10.705], [-4.88, 2.794, -10.676], [-3.215, -0.011, -10.676], [0.0, 1.915, -10.255], [-1.599, 4.64, -10.097], [-6.497, 1.836, -10.097], [-4.835, -0.957, -10.073], [-3.261, 1.847, -10.073], [0.001, 1.885, -8.225], [-6.483, 1.866, -8.124], [-1.612, 4.67, -8.124], [-3.239, 1.867, -8.105], [-4.856, -0.938, -8.105], [0.001, 0.033, -7.539], [-6.496, -0.01, -7.519], [-1.6, 2.795, -7.519], [-3.23, -0.008, -7.495], [-4.865, 2.796, -7.495], [-6.483, -0.002, -5.538], [-3.236, -0.002, -5.519], [-4.86, 2.803, -5.519], [0.0, 0.008, -5.552], [-1.613, 2.803, -5.538], [0.0, 1.868, -4.904], [-4.862, -0.933, -4.908], [-6.485, 1.869, -4.912], [-1.611, 4.674, -4.912], [-3.235, 1.872, -4.908], [0.0, 1.87, -2.929], [-4.858, -0.935, -2.929], [-6.478, 1.87, -2.929], [-1.619, 4.675, -2.929], [-3.239, 1.87, -2.929], [-6.478, 0.0, -2.296], [-3.239, 0.0, -2.296], [-4.858, 2.805, -2.296], [0.0, 0.0, -2.296], [-1.619, 2.805, -2.296], [-6.478, 0.0, -0.316], [-3.239, 0.0, -0.316], [-4.858, 2.805, -0.316], [0.0, 0.0, -0.316], [-1.619, 2.805, -0.316], [0.0, 1.87, 0.316], [-4.858, -0.935, 0.316], [-6.478, 1.87, 0.316], [-1.619, 4.675, 0.316], [-3.239, 1.87, 0.316], [0.0, 1.87, 2.296], [-4.858, -0.935, 2.296], [-6.478, 1.87, 2.296], [-1.619, 4.675, 2.296], [-3.239, 1.87, 2.296], [-6.478, 0.0, 2.929], [-3.239, 0.0, 2.929], [-4.858, 2.805, 2.929], [0.0, 0.0, 2.929], [-1.619, 2.805, 2.929], [-6.479, -0.001, 4.902], [-3.239, -0.001, 4.902], [-4.859, 2.801, 4.905], [-0.0, -0.003, 4.904], [-1.62, 2.802, 4.904], [0.0, 1.868, 5.531], [-4.859, -0.936, 5.527], [-6.479, 1.867, 5.537], [-1.621, 4.673, 5.532], [-3.239, 1.867, 5.536], [-4.86, -0.937, 7.5], [-8.094, -0.939, 7.505], [-1.626, 4.67, 7.506], [-3.237, 1.861, 7.512], [-6.482, 1.861, 7.513], [-0.008, -0.003, 8.134], [-1.614, 2.801, 8.135], [-4.859, 2.806, 8.126], [-3.245, -0.01, 8.146], [-6.475, -0.01, 8.147], [-0.012, -0.012, 10.108], [-1.612, 2.791, 10.11], [-4.86, 2.8, 10.097], [-3.248, -0.022, 10.126], [-6.474, -0.021, 10.127], [-6.482, 1.871, 10.76], [-3.237, 1.869, 10.765], [-1.632, 4.663, 10.824], [-8.088, -0.947, 10.833], [-4.862, -0.955, 10.873], [-6.251, 3.434, 13.044], [-3.537, 3.428, 13.051], [-0.829, 3.406, 13.106], [-0.858, 0.602, 13.097], [-6.233, 0.618, 13.137], [-3.548, 0.613, 13.134], [-7.582, 2.021, 14.985], [-4.893, 2.04, 14.983], [-2.202, 2.022, 14.987], [-2.189, 4.796, 14.99], [-7.594, -0.809, 14.99], [-4.892, -0.819, 14.991], [-6.243, 3.41, 16.89], [-0.846, 0.602, 16.882], [-3.544, 0.603, 16.877], [-6.24, 0.604, 16.878], [-0.842, 3.407, 16.882], [-3.543, 3.409, 16.89], [-7.589, -0.798, 18.782], [-2.196, 2.002, 18.778], [-4.893, 2.001, 18.786], [-7.59, 2.004, 18.778], [-2.197, 4.811, 18.782], [-4.893, -0.796, 18.786], [-6.245, 3.406, 20.68], [-0.846, 0.602, 20.674], [-3.543, 0.603, 20.688], [-6.245, 0.6, 20.686], [-0.845, 3.407, 20.668], [-3.542, 3.409, 20.679], [-7.605, -0.804, 22.583], [-2.168, 2.009, 22.566], [-4.895, 2.012, 22.563], [-7.62, 2.008, 22.566], [-2.184, 4.804, 22.583], [-4.895, -0.81, 22.582]]}}], "run_times": ["structure search with the learned potential PET-MAD, 5 runs (137 to 215 atoms): 768 to 1,270 s each on 16 vCPUs (AMD EPYC).", "r²SCAN relaxation in our DFT code, 3 runs (137 to 215 atoms): 174 to 354 s each on 16 vCPUs (AMD EPYC).", "r²SCAN single point in our DFT code (189 atoms): 2,507 s on 16 vCPUs (Intel Xeon).", "r²SCAN single point in our DFT code, 2 runs (137 to 215 atoms): 315 to 336 s each on 16 vCPUs (AMD EPYC)."]}